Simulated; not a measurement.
{"formula": "C7H6ClNO5", "space_group": "P2_1", "property": "band gap", "method": {"name": "HSE06, without phonons or spin–orbit coupling, but for the values that name the coupling", "program": "dft", "known_error": "In our tests on crystals of molecules or rare-gas atoms, HSE06's gap was 2 to 4.6 eV narrower than our G₀W₀'s and 3.8 narrower than one measured band gap, though 0.3 above one edge of absorption."}, "notes": ["HSE06's band edges were sought on its k-mesh, at points where the ground state's bands lie at or near their edges, and where its own levels pointed to a narrower gap. So a place that symmetry doesn't fix is usually taken from those bands, and is only rough.", "Coordinates of k are in the reciprocal axes of the conventional cell."], "values": {"band_gap_eV": 4.92, "gap_type": "indirect", "valence_top_at": "near k = (0.37, 0, 0.37)", "conduction_bottom_at": "zone-boundary point k = (0, 0, 0.5)", "least_direct_gap_eV": 4.96, "least_direct_gap_at": "zone-boundary point k = (0.5, 0, −0.5)", "band_gap_with_spin_orbit_eV": 4.92}, "structure": {"cell": {"a": 5.056, "b": 9.455, "c": 8.228, "beta": 95.99}, "sites": [["C", "2a", -0.0004, 0, 0.2443], ["C", "2a", 0.015, 0.2596, 0.7488], ["C", "2a", 0.0875, 0.6207, 0.196], ["C", "2a", 0.1156, 0.1355, 0.1882], ["C", "2a", 0.1942, 0.5123, 0.648], ["C", "2a", 0.2079, 0.2599, 0.6398], ["C", "2a", 0.2961, 0.3893, 0.5886], ["H", "2a", 0.0202, 0.4188, 0.2185], ["H", "2a", 0.2574, 0.6162, 0.6129], ["H", "2a", 0.2846, 0.1616, 0.5971], ["H", "2a", 0.385, 0.221, 0.0674], ["H", "2a", 0.3682, 0.8614, 0.0484], ["H", "2a", 0.4308, 0.4481, 0.0505], ["O", "2a", 0.0437, 0.0138, 0.7495], ["O", "2a", 0.0255, 0.2483, 0.2316], ["O", "2a", 0.2717, 0.6113, 0.1122], ["O", "2a", 0.3101, 0.1215, 0.0985], ["O", "2a", 0.4842, 0.3539, 0.0192], ["N", "2a", 0.0902, 0.8767, 0.194], ["Cl", "2a", 0.4719, 0.8966, 0.5504]], "relaxed_in": "r²SCAN+rVV10", "starting_structure": "a measured one from the Crystallography Open Database"}, "ground_state": {"method": "r²SCAN+rVV10", "program": "dft", "energy_above_hull_meV_per_atom": 194, "band_gap_eV": 3.85, "magnetic_order": "none"}, "notes_on_the_results": {"notes": ["Spin–orbit coupling doesn't change the gap in r²SCAN on this structure, and so is taken not to change HSE06's.", "The remaining notes are on the crystal's structure and ground state.", "Its volume ends 6% smaller than in the measured structure from which it began. The calculation leaves out thermal and zero-point expansion."]}, "run_times": {"this_property": ["HSE06 single point with band energies (40 atoms, 16 k-points, bands at 9 k-points): 64 s on 16 vCPUs (Intel Xeon).", "r²SCAN single point (40 atoms, 24 k-points): 34 s on 4 vCPUs (Intel Xeon).", "r²SCAN single point (40 atoms, 108 k-points): 12 s on 16 vCPUs (AMD EPYC).", "r²SCAN single point with band energies, 3 runs (40 atoms, 24 k-points): from 7 s (bands at 10 k-points) to 19 s (bands at 70 k-points) on 16 vCPUs, summing to 35 s.", "r²SCAN+SOC single point with band energies (40 atoms, 24 k-points, with a search for the band edges over many further k-points): 2.8 min on 16 vCPUs (Intel Xeon).", "Together these used 77 vCPU-minutes.", "Of these, the runs added for a study of the band edges with spin–orbit coupling (methods run: r²SCAN, r²SCAN+SOC) used 60 vCPU-minutes.", "A calculation may also rest on runs that weren't added for it."]}}